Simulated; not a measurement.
{"formula": "LaTaNbGe2", "space_group": "I-4m2", "property": "orbital make-up of the electronic states", "method": {"name": "r²SCAN, with Löwdin's projections of the states", "program": "our DFT code", "known_error": "In our tests on 61 crystals, our DFT code and VASP agreed within 0.05 eV on a centre and 1 point on a share nine times in ten, but another choice of orbitals often changes a share by 10 to 60% of itself, and typically moves a centre by 0.1 eV, or by 0.3 for an early metal's d and 0.7 for a metal's p."}, "notes": ["Our DFT code projects the states on free atoms' orbitals, made orthogonal by Löwdin's method, and our own script averages over energy, so counts and shares are approximate.", "A shell's centre is the mean energy of the middle 80% of its filled states, over all its element's atoms, and its marks are the means around their 10% and 90% points. Its count includes its share of the bonds, so a formally empty shell has one too.", "Energies are from the Fermi level, and states are counted down to −12 eV, or −17 for La 5d, Ta 5d, Nb 4d, Ge 4s and Ge 4p. A shell may have gaps between its marks, so its centre is a mean and needn't be a level. Weight in a distant band can pull a mark far out, and the centre too.", "Densities of states are of both spins, and are converged to about 5%, except beside narrow peaks and in dips. Those at the Fermi level are averaged over about 0.1 eV, so beside a steep edge they take in its tail.", "The rest of the states lies in shells that aren't named, such as most elements' outer s, or in no orbital, as between the atoms. Most metals' empty p shells aren't projected on, so their neighbours' counts and shares take in part of that weight.", "The d shell of La is wide enough to take in part of the neighbours' states, so its weight in the filled states and at the Fermi level can be too high.", "The f shell of La is empty in the free atom, so its count is mixed in from other states, and its weight in the filled states and at the Fermi level depends much on the projection.", "These states are calculated without spin–orbit coupling, which would split Ta 5d."], "values": {"filled_shells": {"La 5d": {"electrons_per_atom": 2.1, "centre_eV": -2.63, "lower_mark_eV": -7.9, "upper_mark_eV": -0.7}, "La 4f": {"electrons_per_atom": 0.2, "centre_eV": -1.79, "lower_mark_eV": -5.2, "upper_mark_eV": -0.5}, "Ta 5d": {"electrons_per_atom": 4.0, "centre_eV": -1.97, "lower_mark_eV": -5.0, "upper_mark_eV": -0.6}, "Nb 4d": {"electrons_per_atom": 4.3, "centre_eV": -1.99, "lower_mark_eV": -5.0, "upper_mark_eV": -0.7}, "Ge 4s": {"electrons_per_atom": 1.3, "centre_eV": -9.06, "lower_mark_eV": -10.1, "upper_mark_eV": -6.3}, "Ge 4p": {"electrons_per_atom": 2.9, "centre_eV": -2.95, "lower_mark_eV": -5.5, "upper_mark_eV": -1.3}}, "states_at_the_fermi_level_per_eV_per_atom": 0.33, "mean_states_per_eV_per_atom_in_ranges_from_the_fermi_level": {"−1.5 to 0 eV": 0.69, "−0.3 to 0 eV": 0.25, "0 to 0.3 eV": 0.37, "0 to 1.5 eV": 0.55}, "shares_at_the_fermi_level_percent": {"La 5d": 32, "Ta 5d": 29, "Nb 4d": 25, "Ge 4p": 7, "La 4f": 2, "the rest": 4}, "states_at_the_fermi_level_per_eV_per_atom_of_its_element": {"La 5d": 0.52, "La 4f": 0.034, "Ta 5d": 0.47, "Nb 4d": 0.41, "Ge 4s": 0.003, "Ge 4p": 0.055}}, "structure": {"cell": {"a": 4.126, "c": 12.22}, "sites": [["La", "2a", 0, 0, 0], ["Ta", "2c", 0, 0.5, 0.25], ["Nb", "2d", 0, 0.5, 0.75], ["Ge", "4e", 0, 0, 0.3922]], "relaxed_in": "r²SCAN", "starting_structure": "a calculated one from the Alexandria database"}, "ground_state": {"method": "r²SCAN", "program": "our DFT code", "energy_above_hull_meV_per_atom": 24, "magnetic_order": "none"}, "notes_on_the_results": {"notes": ["Within 1.5 eV of the Fermi level the density of states, per eV and atom and averaged over about 0.1 eV, is highest (1.04) at −1.40 eV. It stays above half of that from −2.93 to −0.53 eV, which reaches beyond those 1.5 eV. Within 1.5 eV of the Fermi level it is lowest (0.23) at −0.25 eV."]}, "run_times": {"this_property": ["Our DFT code, r²SCAN single point with density of states (5 atoms, 9×9×9 k-mesh, 17×17×17 k-mesh for the density of states): 19 s on 16 vCPUs (AMD EPYC)."]}}